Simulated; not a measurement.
{"formula": "CsPdH2", "space_group": "Cmcm", "property": "relaxed structure and formation energy", "method": {"name": "r²SCAN", "program": "dft", "known_error": "On compounds other than oxides and halides in our tests, it missed measured formation enthalpies by 0.06 eV per atom and volumes by 1.6% on average. Its competing phases and elements may have used any of our builds. Put on one zero, their energies agreed within 0.13 meV per atom in nine of ten, but about one magnetic run in fifty ended in another state."}, "notes": ["A learned potential took the relaxation's first steps, and DFT finished it. No distortion of lower symmetry was looked for, except any that an order of spins or orbitals brings, so the crystal may be unstable against one.", "The hull is built from a list of measured and predicted phases of these elements, in the same method. Most of those were relaxed by a learned potential and then loosely by DFT, which in a few left the potential's cell as it was.", "In our tests the cohesive energies of 22 transition metals missed by 0.4 eV per atom on average, and a compound carries its elements' errors in proportion.", "The states at the Fermi level are averaged over about 0.1 eV.", "The formation energy leaves out zero-point energy, which matters with so much hydrogen.", "The formation energy is relative to bcc Cs, fcc Pd (ferromagnetic in r²SCAN, unlike the real metal; the moments lower that metal by about 10 meV per Pd atom) and H₂ molecules.", "Our list of phases has no other structure of this formula, so none was compared."], "values": {"formation_energy_eV_per_atom": -0.325, "energy_above_hull_meV_per_atom": 0, "cohesive_energy_eV_per_atom": 2.69, "band_gap_eV": 0.0, "states_at_fermi_level_per_eV_per_atom": 0.13, "unenhanced_sommerfeld_coefficient_mJ_per_K2_per_mol_of_atoms": 0.3, "density_g_per_cm3": 4.5, "volume_Å3_per_atom": 22.29, "magnetic_order": "none", "dimensions_of_bonding": 3, "is_polar": false, "nearest_neighbours_Å": {"Pd–H": 1.74, "Cs–H": 3.16}, "neighbours": {"Cs": "6 H (2 at 3.16 and 4 at 3.23 Å)", "Pd": "4 H (2 at 1.74 and 2 at 1.79 Å) and 2 Pd at 2.73 Å (Pd–Pd–Pd 174°) [PdH₄ square, angles 79 to 106°]", "H": "2 Pd at 1.74 and 1.79 Å (101° apart) and 3 Cs (1 at 3.16 and 2 at 3.23 Å)"}, "shortest_distances_of_other_pairs_Å": {"Cs–Pd": 3.39}, "lowest_mixture_of_other_formulas": [{"formula": "Cs2PdH4", "space_group": "P4_2/mnm", "share_of_atoms": 0.875, "formation_energy_eV_per_atom": -0.352, "structure_is_from": "the Materials Project"}, {"formula": "Pd", "share_of_atoms": 0.125}], "energy_above_that_mixture_meV_per_atom": -17}, "structure": {"cell": {"a": 5.743, "b": 11.393, "c": 5.45}, "sites": [["Cs", "4c", 0, 0.1521, 0.25], ["Pd", "4c", 0, 0.4937, 0.25], ["H", "8f", 0, 0.4014, 0.5044]], "relaxed_in": "r²SCAN", "before_relaxation": {"source": "a calculated one from the Alexandria database", "space_group": "Cmcm", "cell": {"a": 5.753, "b": 11.395, "c": 5.489}, "sites": [["Cs", "4c", 0, 0.1535, 0.25], ["Pd", "4c", 0, 0.4934, 0.25], ["H", "8f", 0, 0.4002, 0.5058]]}}, "notes_on_the_results": {"notes": ["Through its 4 H, Pd shares edges with 2 Pd. That count leaves out Cs.", "The relaxed crystal is itself among the listed phases, one from Alexandria.", "No moments survive from a start with parallel spins.", "It has no gap, as the valence and conduction bands overlap, by at least 0.34 eV."]}, "run_times": {"relaxation_and_ground_state": ["The learned potential PET-MAD, first guess at the structure, which DFT may not use (8 atoms): 15 s on 4 vCPUs (AMD EPYC).", "r²SCAN single point, 4 runs (8 atoms): from 7 s (48 k-points, spin-polarised) to 16 s (504 k-points) on 4 vCPUs (Intel Xeon), summing to 44 s.", "r²SCAN relaxation (8 atoms, 240 k-points, 5 steps): 8 s on 16 vCPUs (Intel Xeon).", "r²SCAN single point with band energies, 2 runs (8 atoms, 256 k-points): 11 s (bands at 694 k-points) and 12 s (bands at 211 k-points) on 16 vCPUs (Intel Xeon).", "r²SCAN single point with band energies (8 atoms, 256 k-points, bands at 20 k-points): 8 s on 4 vCPUs (Intel Xeon).", "Together these used 13 vCPU-minutes."]}}